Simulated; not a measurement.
{"formula": "YNiBC", "space_group": "P4/nmm", "property": "Bader charges", "method": {"name": "r²SCAN, with Bader's analysis of the density", "program": "our DFT code", "known_error": "In our tests on over 100 crystals, our DFT code's and VASP's mean charges of an element differed by 0.01 e in the median, and by about 0.3 e at most, in perchlorates, where our DFT code's match a calculation with all the electrons."}, "notes": ["A Bader charge is not an oxidation state: in a salt it's usually smaller, and in an alloy it also counts how the atoms share the space.", "Our own script averages the atoms' charges, and gives any maximum of the density on a bond between two like atoms of a non-metal or metalloid to those atoms.", "Electrons between the atoms, as in an electride, count as an atom's unless the density has a maximum there."], "structure": {"origin_choice": 2, "cell": {"a": 3.574, "c": 7.537}, "sites": [["Y", "2c", 0.25, 0.25, 0.3343], ["Ni", "2a", 0.75, 0.25, 0], ["B", "2c", 0.25, 0.25, 0.8562], ["C", "2c", 0.25, 0.25, 0.6582]], "relaxed_in": "r²SCAN", "starting_structure": "a calculated one from the Materials Project"}, "values": {"mean_charges_e": {"Y": 1.88, "Ni": -0.14, "B": 0.51, "C": -2.25}, "mean_basin_volumes_Å3": {"Y": 13.2, "Ni": 12.1, "B": 6.5, "C": 16.4}}, "ground_state": {"method": "r²SCAN", "program": "our DFT code", "energy_above_hull_meV_per_atom": 0, "magnetic_order": "none"}, "run_times": {"this_property": ["Our DFT code, r²SCAN single point with Bader charges (8 atoms, 968 k-points): 19 s on 4 vCPUs (Intel Xeon)."]}}